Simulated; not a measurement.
{"formula": "Nb8Ru", "space_group": "I4/mmm", "property": "relaxed structure and formation energy", "method": {"name": "r²SCAN", "program": "dft", "known_error": "On alloys and other crystals with few anions or none in our tests, it missed measured formation enthalpies by 0.05 eV per atom and volumes by 1.5% on average. Its competing phases and elements may have used one too. Put on one zero, their energies agreed within 0.13 meV per atom in nine of ten, but about one magnetic run in fifty ended in another state."}, "notes": ["A learned potential took the relaxation's first steps, and DFT finished it. No distortion of lower symmetry was looked for, except any that an order of spins or orbitals brings, so the crystal may be unstable against one.", "The hull is built from a list of measured and predicted phases of these elements, in the same method. Most of those were relaxed by a learned potential and then loosely by DFT, which in a few left the potential's cell as it was.", "In our tests the cohesive energies of 22 transition metals missed by 0.4 eV per atom on average, and a compound carries its elements' errors in proportion.", "The states at the Fermi level are averaged over about 0.1 eV.", "A label such as Nb1 counts that element's sites, in the structure's order.", "The formation energy is relative to bcc Nb and hcp Ru.", "Our list of phases has no other structure of this formula, so none was compared."], "values": {"formation_energy_eV_per_atom": -0.131, "energy_above_hull_meV_per_atom": 0, "cohesive_energy_eV_per_atom": 6.55, "band_gap_eV": 0.0, "states_at_fermi_level_per_eV_per_atom": 0.91, "unenhanced_sommerfeld_coefficient_mJ_per_K2_per_mol_of_atoms": 2.15, "density_g_per_cm3": 8.94, "volume_Å3_per_atom": 17.42, "magnetic_order": "none", "dimensions_of_bonding": 3, "is_polar": false, "nearest_neighbours_Å": {"Nb–Ru": 2.78, "Nb–Nb": 2.81}, "neighbours": {"Nb1": "2 Ru at 2.78 Å and 12 Nb at 2.81 to 3.30 Å", "Nb2": "13 Nb (8 at 2.81 to 2.86 and 5 at 3.27 to 3.31 Å) and 1 Ru at 3.24 Å", "Ru": "12 Nb (8 at 2.78 and 4 at 3.24 Å) and 2 Ru at 3.27 Å"}, "lowest_mixture_of_other_formulas": [{"formula": "Nb7Ru", "space_group": "I4/mmm", "share_of_atoms": 0.889, "formation_energy_eV_per_atom": -0.143, "structure_is_from": "Alexandria"}, {"formula": "Nb", "share_of_atoms": 0.111}], "energy_above_that_mixture_meV_per_atom": -3}, "structure": {"cell": {"a": 9.788, "c": 3.273}, "sites": [["Nb", "8h", 0.3374, 0.3374, 0], ["Nb", "8i", 0.3309, 0, 0], ["Ru", "2a", 0, 0, 0]], "relaxed_in": "r²SCAN", "before_relaxation": {"source": "a calculated one from the Open Quantum Materials Database", "space_group": "I4/mmm", "cell": {"a": 9.834, "c": 3.286}, "sites": [["Nb", "8h", 0.3371, 0.3371, 0], ["Nb", "8i", 0.3307, 0, 0], ["Ru", "2a", 0, 0, 0]]}}, "notes_on_the_results": {"notes": ["The relaxed crystal is itself among the listed phases, one from OQMD.", "No lower state came from starting with parallel or opposed spins."]}, "run_times": {"relaxation_and_ground_state": ["The learned potential PET-MAD, first guess at the structure, which DFT may not use (9 atoms): 8 s on 4 vCPUs (Intel Xeon).", "r²SCAN single point, 11 runs (9 atoms): from 8 s (375 k-points, light settings) to 15 s (375 k-points, spin-polarised, light settings) on 4 vCPUs (AMD EPYC), summing to 2.3 min.", "r²SCAN single point, 8 runs (spin-polarised, light settings): from 9 s to 17 s (both of those: 18 atoms, 160 k-points) on 16 vCPUs, summing to 1.7 min.", "r²SCAN relaxation (9 atoms, 375 k-points, 6 steps): 8 s on 16 vCPUs (AMD EPYC).", "r²SCAN single point with band energies (9 atoms, 375 k-points, bands at 134 k-points): 8 s on 16 vCPUs (AMD EPYC).", "Together these used 41 vCPU-minutes."]}}